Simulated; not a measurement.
{"formula": "La4CuTe3", "space_group": "Cmmm", "property": "relaxed structure and formation energy", "method": {"name": "r²SCAN+rVV10", "program": "dft"}, "notes": ["A learned potential took the relaxation's first steps, and DFT finished it. No distortion of lower symmetry was looked for, except any that an order of spins or orbitals brings, so the crystal may be unstable against one.", "The values with spin–orbit coupling rest on a further run, with no atom moved and the spins started along c. All the others leave it out.", "The hull is built from a list of measured and predicted phases of these elements, in the same method. Most of those were relaxed by a learned potential and then loosely by DFT, which in a few left the potential's cell as it was.", "In our tests the cohesive energies of 22 transition metals missed by 0.4 eV per atom on average, and a compound carries its elements' errors in proportion.", "The states at the Fermi level are averaged over about 0.1 eV.", "A label such as La1 counts that element's sites, in the structure's order.", "The formation energy is relative to double hcp La, fcc Cu and trigonal Te.", "Our list of phases has no other structure of this formula, so none was compared."], "caution": "Some of these results are doubtful; see the notes after them.", "structure": {"cell": {"a": 9.204, "b": 12.812, "c": 4.405}, "sites": [["La", "4g", 0.2711, 0, 0], ["La", "4j", 0, 0.2566, 0.5], ["Cu", "2c", 0.5, 0, 0.5], ["Te", "2d", 0, 0, 0.5], ["Te", "4e", 0.25, 0.25, 0]], "relaxed_in": "r²SCAN+rVV10", "before_relaxation": {"source": "a guess, made by putting other elements into a known structure and scaling its cell", "space_group": "Cmmm", "cell": {"a": 9.114, "b": 12.744, "c": 4.389}, "sites": [["La", "4g", 0.265, 0, 0], ["La", "4j", 0, 0.2526, 0.5], ["Cu", "2c", 0.5, 0, 0.5], ["Te", "2d", 0, 0, 0.5], ["Te", "4e", 0.25, 0.25, 0]]}}, "values": {"formation_energy_eV_per_atom": -1.365, "energy_above_hull_meV_per_atom": 53, "cohesive_energy_eV_per_atom": 4.94, "band_gap_eV": 0.0, "states_at_fermi_level_per_eV_per_atom": 0.63, "unenhanced_sommerfeld_coefficient_mJ_per_K2_per_mol_of_atoms": 1.49, "density_g_per_cm3": 6.41, "volume_Å3_per_atom": 32.47, "magnetic_order": "ferromagnetic", "kind_of_order_is_decided_in_this_method": false, "net_moment_μB_per_formula_unit": 0.93, "formation_energy_with_spin_orbit_eV_per_atom": -1.362, "band_gap_with_spin_orbit_eV": 0.0, "states_at_fermi_level_with_spin_orbit_per_eV_per_atom": 0.74, "dimensions_of_bonding": 3, "is_polar": false, "nearest_neighbours_Å": {"La–Cu": 3.05, "La–Te": 3.19}, "neighbours": {"La1": "2 Cu at 3.05 Å and 4 Te (2 at 3.21 and 2 at 3.33 Å)", "La2": "1 Cu at 3.12 Å and 5 Te (4 at 3.19 and 1 at 3.29 Å)", "Cu": "6 La (4 at 3.05 and 2 at 3.12 Å) [octahedron]", "Te1": "6 La (2 at 3.29 and 4 at 3.33 Å)", "Te2": "6 La (4 at 3.19 and 2 at 3.21 Å)"}, "lowest_mixture_of_other_formulas": [{"formula": "LaTe", "space_group": "Fm-3m", "share_of_atoms": 0.75, "formation_energy_eV_per_atom": -1.842, "structure_is_from": "the Materials Project"}, {"formula": "LaCu", "space_group": "Pnma", "share_of_atoms": 0.25, "formation_energy_eV_per_atom": -0.147, "structure_is_from": "the Materials Project"}], "energy_above_that_mixture_meV_per_atom": 53}, "notes_on_the_results": {"notes": ["Through its 4 Te, La1 shares edges with 5 La, and corners with 10 La (La–Te–La 83 to 180°). Through its 5 Te, La2 shares edges with 8 La, and corners with 9 La (La–Te–La 86 to 180°). That count leaves out Cu.", "The magnetic order is undecided, since the lowest states are too close to rank with confidence. DFT often gives a metal weak moments that the real one lacks, so this one's may not be real."], "on_the_method": {"known_error": "On compounds with a large volume per atom in our tests, it missed measured formation enthalpies by 0.06 eV per atom and volumes by 1.7% on average. Its competing phases and elements may have used any of our builds. Put on one zero, their energies agreed within 0.13 meV per atom in nine of ten, but about one magnetic run in fifty ended in another state."}}, "run_times": {"relaxation_and_ground_state": ["The learned potential PET-MAD, first guess at the structure, which DFT may not use (8 atoms): 15 s on 4 vCPUs (Intel Xeon).", "r²SCAN+rVV10 single point, 6 runs (8 atoms): from 11 s (120 k-points, light settings) to 21 s (120 k-points, spin-polarised, light settings) on 4 vCPUs (AMD EPYC), summing to 1.8 min.", "r²SCAN+rVV10 single point, 5 runs (spin-polarised): from 15 s (8 atoms, 336 k-points) to 33 s (16 atoms, 60 k-points, light settings) on 16 vCPUs (AMD EPYC), summing to 1.9 min.", "r²SCAN+rVV10 relaxation, 2 runs (8 atoms, 144 k-points): 10 s (4 steps) and 23 s (spin-polarised, 5 steps) on 16 vCPUs (AMD EPYC).", "r²SCAN+rVV10 single point with band energies (8 atoms, 336 k-points, bands at 166 k-points, spin-polarised): 34 s on 16 vCPUs (AMD EPYC).", "r²SCAN+rVV10 single point with density of states (8 atoms, 105 k-points, 840-point k-mesh for the density of states, spin-polarised): 22 s on 16 vCPUs (AMD EPYC).", "r²SCAN+rVV10+SOC single point with density of states (8 atoms, 105 k-points, 840-point k-mesh for the density of states): 85 s on 16 vCPUs (AMD EPYC).", "Together these used 85 vCPU-minutes."]}}